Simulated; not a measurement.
{"fragment": "AlH(Me-amd)", "formula": "AlC4H10N2", "abbreviations": {"Me-amd": "N,N'-dimethylacetamidinate, C4H9N2"}, "face": "Al₃Sc(111)", "about": "Part of a network of reactions for the thermal atomic layer deposition of Al3Sc on itself. The slab was cut from the crystal at rev-vdW-DF2's lattice (a = 4.094 Å), and is 7.3 Å thick, with its lowest 50% of atoms held and Al and Sc outermost. In rev-vdW-DF2 it had the lowest surface energy of 9 endings of 5 low-index faces that aren't polar, each in its smallest cell, at chemical potentials midway between those of the film's equilibria with its two neighbouring solids. In rev-vdW-DF2's tests of this slab with Cl, CO and an adatom, a finer k-mesh than the energies' moved an energy of adsorption by up to 0.03 eV (2.3%), a wider cell (where the site was the same) by 0.04 eV (2.8%), and more held layers by 0.11 eV (7.6%), where the percentages are of those energies' mean size.", "method": "Plane-wave PAW DFT. rev-vdW-DF2 made the structures and vibrations, from starts that learned potentials proposed, and r²SCAN+rVV10, optB88-vdW and RPBE are single points on those structures. optB88-vdW is close kin to rev-vdW-DF2, so their agreement shows little, and RPBE has no dispersion, so it binds large fragments too weakly. A star marks what is adsorbed. Each fragment is alone in its cell on a clean face, where a film that grows is crowded and rough. Energies are electronic, with no zero-point energy unless they say so. The slab is Al48Sc16, with its lowest 32 atoms held, in a cell of 1.16 nm² by 27.5 Å, with a dipole correction. Its k-mesh is 2×2 shifted for structures and 3×3 shifted for energies, which are extrapolated from a Gaussian smearing of 0.2 eV. Each energy had a search for lower electronic states. rev-vdW-DF2's also tested for a magnet, and the other methods have spin only where it found one. Free molecules and solids were relaxed in rev-vdW-DF2 too, in cells and meshes of their own, and each method has one cutoff for them and the slab. Atoms count as bonded within 1.22 times the sum of their covalent radii plus 0.1 Å, and hollows of different stacking aren't told apart. Wavenumbers are with the slab held still, so by the reduced mass the stretch of a bond to one of its atoms is too low, by up to about half where that atom is much the lighter.", "search": "The learned potential PET-MAD relaxed 112 starts, which were made by docking it at random sites. It then tried 96 changes to the lowest. Another learned potential relaxed 144 more starts. DFT relaxed 5 of the proposed structures.", "known_errors": ["Against 9 binding energies of H, O and small molecules on Ru, Rh and Ir, derived from measurements, the mean absolute error was 0.33 eV (29% of the mean size) in rev-vdW-DF2, 0.49 (43%) in r²SCAN+rVV10, 0.33 (29%) in optB88-vdW and 0.29 (25%) in RPBE. In rev-vdW-DF2, all of them were too strong. RPBE's error is mostly that of NH₃ and two alkanes, which it binds too weakly or not at all. In rev-vdW-DF2, 7 differences between them of over 0.2 eV (0.61 on average) were 25% off, and 100% had the right sign. So rev-vdW-DF2 missed our pass mark (0.2 eV and 25%, with differences under 50% off and 85% right in sign). Trends between faces are barely tested. No measured case had a halogen, a precursor or a large ligand, or was on Mo or a compound.", "In all 26 whole reactions that were checked against tabulated enthalpies (of metal halides, carbonyls and RuO₄), all four methods put the way from the gaseous precursor to the film too far uphill, by a mean 1.6 to 1.9 eV a molecule (47% to 57% of the mean size). Their spread doesn't show this error, and how it's shared among the steps is unknown.", "A random 75 early fragments were searched again, about three times as hard and from another seed. In rev-vdW-DF2 that found a state over 0.1 eV lower (3% of a mean formation energy) in 6 of them, by at most 0.8 eV. The larger ones among them had had about 50 to 65 starts on PET-MAD, where later ones have 112."], "first_starts_that_became_something_else_on_PET-MAD": {"Al(Me-amd)* + H*": 19}, "formation_energy_eV": {"reaction": "Al(solid) + 4 CH4(g) + 2 NH3(g) → AlH(Me-amd)* + 6 H2(g)", "rev-vdW-DF2": 2.36, "r²SCAN+rVV10": 2.89, "optB88-vdW": 2.1, "RPBE": 4.01, "range": "1.91 eV, 67% of their mean size (0.79 eV without RPBE)", "signs": "agree"}, "in_rev-vdW-DF2": {"bonded": "Al to 2 Al and 1 Sc; H to 1 Sc", "bonds_to_the_slab_Å": {"Al1–Sc(s)": [2.75], "Al1–Al(s)": [2.78, 2.83], "H17–Sc(s)": [2.07]}, "own_bonds_Å": {"Al1–N6": 1.93, "C2–N6": 1.45, "Al1–C7": 2.35, "N6–C7": 1.34, "C7–C8": 1.49, "Al1–N12": 1.93, "C7–N12": 1.34, "N12–C13": 1.45, "Al1–H17": 1.67}, "bader_charge_e": -0.1, "bader_charges_e": {"Al1": 1.53, "C2": 0.37, "N6": -1.36, "C7": 0.97, "C8": 0.01, "N12": -1.36, "C13": 0.36}, "work_function_eV": {"clean": 4.43, "with_it": 3.41}, "d_band_centre_of_the_bonded_atoms_when_clean_eV": 1.95, "largest_move_of_a_slab_atom_Å": 0.07, "wavenumbers_cm-1": "26 30 52 67 80 85 104 118 132 160 203 234 258 283 326 470 485 555 579 583 797 936 1006 1009 1063 1083 1102 1125 1139 1251 1346 1379 1401 1414 1425 1438 1439 1442 1446 1493 1504 1523 2890 2893 2939 2940 2941 3010 3010 3013 3052", "structure_Å": "Al1 0.00 0.00 2.11; C2 0.29 2.73 3.76; H3 0.57 2.86 4.82; H4 1.17 2.99 3.15; H5 -0.50 3.46 3.52; N6 -0.09 1.37 3.47; C7 -1.14 0.75 4.01; C8 -2.06 1.35 5.02; H9 -1.54 2.08 5.65; H10 -2.88 1.88 4.50; H11 -2.51 0.58 5.66; N12 -1.30 -0.46 3.46; C13 -2.41 -1.34 3.74; H14 -3.39 -0.89 3.49; H15 -2.31 -2.25 3.13; H16 -2.43 -1.65 4.80; H17 1.40 -0.89 1.93; Sc(s) 1.34 -0.84 -0.14; Al(s) -1.58 -0.87 -0.08; Al(s) -0.09 1.71 -0.08"}, "run_times": ["a search for a fragment's poses with the learned potential PET-MAD (81 atoms): 1,153 s on 16 vCPUs (AMD EPYC).", "relaxations with a learned potential, and not DFT (81 atoms): 32 s on one shared H100.", "rev-vdW-DF2 relaxation of a slab, 6 runs (64 to 81 atoms): 17 to 269 s each on 16 vCPUs (AMD EPYC).", "rev-vdW-DF2 single point on a slab, with a search for lower electronic states, 3 runs (64 to 81 atoms): 16 to 232 s each on 16 vCPUs (AMD EPYC).", "r²SCAN+rVV10 single point on a slab, with a search for lower electronic states, 2 runs (64 to 81 atoms): 87 to 136 s each on 16 vCPUs (AMD EPYC).", "optB88-vdW single point on a slab, with a search for lower electronic states, 2 runs (64 to 81 atoms): 23 to 49 s each on 16 vCPUs (AMD EPYC, Intel Xeon).", "RPBE single point on a slab, with a search for lower electronic states, 2 runs (64 to 81 atoms): 19 to 40 s each on 16 vCPUs (AMD EPYC).", "rev-vdW-DF2 force constants of an adsorbate by finite differences in the DFT code, 3 runs (81 atoms): 404 to 475 s each on 16 vCPUs (AMD EPYC)."]}